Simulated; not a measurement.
{"formula": "Mo5Rh6Pd", "space_group": "Immm", "property": "Bader charges", "method": {"name": "r²SCAN, with Bader's analysis of the density", "program": "our DFT code", "known_error": "In our tests on over 100 crystals, our DFT code's and VASP's mean charges of an element differed by 0.01 e in the median, and by about 0.3 e at most, in perchlorates, where our DFT code's match a calculation with all the electrons."}, "notes": ["Sites are numbered by element in the order of the structure's list, and are given only where an element's atoms differ by 0.05 e or more.", "A Bader charge is not an oxidation state: in a salt it's usually smaller, and in an alloy it also counts how the atoms share the space.", "Our own script averages the atoms' charges, and gives any maximum of the density on a bond between two like atoms of a non-metal or metalloid to those atoms.", "Electrons between the atoms, as in an electride, count as an atom's unless the density has a maximum there."], "structure": {"cell": {"a": 3.872, "b": 7.737, "c": 11.576}, "sites": [["Mo", "2a", 0, 0, 0], ["Mo", "4i", 0, 0, 0.3287], ["Mo", "4j", 0.5, 0, 0.1655], ["Rh", "4h", 0, 0.2539, 0.5], ["Rh", "8l", 0, 0.2491, 0.1679], ["Pd", "2d", 0.5, 0, 0.5]], "relaxed_in": "r²SCAN", "starting_structure": "a calculated one from the Alexandria database"}, "values": {"mean_charges_e": {"Mo": 0.75, "Rh": -0.56, "Pd": -0.37}, "charges_of_unlike_sites_e": {"Mo1": 0.71, "Mo2": 0.84, "Mo3": 0.67}, "mean_basin_volumes_Å3": {"Mo": 13.3, "Rh": 15.3, "Pd": 15.1}}, "ground_state": {"method": "r²SCAN", "program": "our DFT code", "energy_above_hull_meV_per_atom": 48, "magnetic_order": "none"}, "run_times": {"this_property": ["Our DFT code, r²SCAN single point with Bader charges (12 atoms, 540 k-points): 20 s on 16 vCPUs (Intel Xeon)."]}}